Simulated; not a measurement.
{"formula": "Hf4CoGe", "space_group": "I422", "property": "magnetic ground state among collinear orders", "method": {"name": "r²SCAN", "program": "dft", "known_error": "On metals of V to Ni other than oxides and halides in our tests, it told rightly whether a magnet has a net moment or is an antiferromagnet in 82 of 96, made strong magnets' net moments 14% too large on average, and gave moments to 13 of 22 that have no magnetic order. Its competing phases and elements may have used any of our builds. Put on one zero, their energies agreed within 0.13 meV per atom in nine of ten, but about one magnetic run in fifty ended in another state."}, "notes": ["The moments are spins alone, and a site's is that within a sphere whose radius is about 0.4 of its atom's shortest bond.", "The values with spin–orbit coupling rest on a further run, with no atom moved and the spins started along c. All the others leave it out.", "r²SCAN puts the magnetic metals Cr, Fe and Co too low in energy beside many of their compounds, so one that has been made can seem unstable, most of all where that element is among its competing phases.", "Plain r²SCAN's moments in the antiferromagnetic metals that we tested were about right where the measured ones are large, but 1 to 2 μB too high where those are about 2 μB or less. Plain r²SCAN also gives moments, small or large, to many metals that have no magnetic order."], "caution": "Some of these results are doubtful; see the notes after them.", "structure": {"cell": {"a": 6.449, "c": 5.38}, "sites": [["Hf", "8j", 0.1616, 0.6616, 0.25], ["Co", "2a", 0, 0, 0], ["Ge", "2b", 0, 0, 0.5]], "relaxed_in": "r²SCAN", "starting_structure": "a calculated one from the Open Quantum Materials Database"}, "values": {"magnetic_order": "antiferromagnetic", "kind_of_order_is_decided_in_this_method": true, "net_moment_μB_per_formula_unit": 0.0, "site_moments_μB": {"Co": [1.27, -1.27]}, "with_spin_orbit": {"sizes_of_spin_moments_μB": {"Co": 1.26}}, "without_it_on_the_same_k_points": {"sizes_of_spin_moments_μB": {"Co": 1.28}}, "list_of_orders": [{"order": "the ground state's order (spins opposed in half of the Co–Co pairs at 5.30 Å, all at 5.33 Å and all at 6.48 Å)", "energy_meV_per_magnetic_atom": -56}, {"order": "spins opposed in half of the Co–Co pairs at 5.30 Å, all at 5.33 Å and none at 6.48 Å", "energy_meV_per_magnetic_atom": -50}, {"order": "spins opposed in half of the Co–Co pairs at 5.30 Å, all at 5.33 Å and half at 6.48 Å", "energy_meV_per_magnetic_atom": -44}, {"order": "parallel spins", "energy_meV_per_magnetic_atom": 0}, {"order": "spins opposed in all of the Co–Co pairs at 5.30 Å, none at 5.33 Å and none at 6.48 Å", "energy_meV_per_magnetic_atom": 14.1}]}, "ground_state": {"method": "r²SCAN", "program": "dft", "energy_above_hull_meV_per_atom": 82}, "notes_on_the_results": {"notes": ["By their coarse meshes of k-points, the list's energies can be several meV off.", "Another structure of this formula, one from Alexandria in space group P4/mcc, lies 13 meV per atom below the crystal.", "Spins are opposed in half of the Co–Co pairs at 5.29 Å and in all at 5.38 Å. The spins form (111) layers 1.7 Å apart, two up and two down.", "This is the lowest state found from seven collinear starts. The list's distances and energies, per Co, are from rougher runs with fewer k-points, on the structure relaxed from parallel spins. With the two compared states relaxed and with the full k-points, this state lies 64 meV per Co below parallel spins. The list leaves out further states, from +2.6 up."]}}